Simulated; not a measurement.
{"formula": "EuOs4Sb12", "space_group": "Im-3", "property": "relaxed structure and ground state", "method": {"name": "PBE", "program": "dft", "in_general": "The crystal is relaxed with density functional theory in a plane-wave PAW code, using PBE, a GGA functional, with spin. DFT starts from a learned potential's guess (PET-MAD or PET-OMat) where that lies near the starting structure, and from the starting structure too where the guess goes far. A few collinear magnetic orders are tried wherever a moment survives, and the relaxation keeps the starting symmetry unless such an order lowers it. All this is at 0 K, for perfectly ordered crystals, without zero-point energy, spin–orbit coupling, a Hubbard U or long-range dispersion forces."}, "notes": ["Eu's 4f electrons are in the valence. Functionals often place such levels poorly, and we haven't tested PBE on them."], "values": {"volume_Å3_per_atom": 24.68, "density_g_per_cm3": 9.39, "formation_energy_eV_per_atom": -0.132, "band_gap_eV": 0.0, "magnetic_order": "ferromagnetic", "net_spin_moment_μB_per_formula_unit": 6.14, "largest_atomic_spin_moment_μB": 6.81}, "structure": {"cell": {"a": 9.433}, "sites": [["Eu", "2a", 0, 0, 0], ["Os", "8c", 0.25, 0.25, 0.25], ["Sb", "24g", 0, 0.1571, 0.3401]], "relaxed_in": "PBE", "starting_structure": "a calculated one from the Materials Project", "before_relaxation": {"space_group": "Im-3", "cell": {"a": 9.659}, "sites": [["Eu", "2a", 0, 0, 0], ["Os", "8c", 0.25, 0.25, 0.25], ["Sb", "24g", 0, 0.1569, 0.3396]]}}, "notes_on_the_results": {"notes": ["Relaxed EuOs₄Sb₁₂: space group Im-3, 17 atoms in the primitive cell, 24.68 Å³ per atom, 9.39 g/cm³", "Neighbours: Eu has 12 Sb at 3.53 Å [distorted icosahedron]. Os has 6 Sb at 2.66 Å [octahedron, angles 84 to 96°]. Sb has 2 Os at 2.66 Å (125° apart), 2 Sb at 2.96 and 3.02 Å and 1 Eu at 3.53 Å.", "Formation energy: −0.132 eV per atom, from bcc Eu (space group Im-3m, antiferromagnetic in PBE), hcp Os (space group P6_3/mmc) and rhombohedral Sb (space group R-3m).", "Magnetism: ferromagnetic, with a net moment of 6.14 μB per formula unit (μ₀M = 0.171 T). The moments within atomic spheres, whose radii are about 0.4 of each atom's shortest bond and so grow with it, are Eu 6.81, Os −0.08 μB.", "This is the lowest state found from four collinear starts. On the structure relaxed from parallel spins, rougher runs with fewer k-points give the states these energies in meV per Eu, by the share of Eu–Eu pairs that are opposed: parallel, 0; all at 8.17 Å, +11.1; half at 8.17 Å, +11.7; 3/4 at 8.17 Å, +11.7. With the full k-points, and relaxed only where that promised a gain, the best other state lies 8.0 meV per Eu higher.", "Band gap (PBE): none, so it is a metal. The density of states at the Fermi level, averaged over about 0.1 eV, is 0.93 per eV per atom. Its spin polarisation is 26%, in favour of the majority spin."]}, "run_times": {"this_calculation": ["PBE single point, 5 runs (17 atoms, spin-polarised): from 10 s (3×3×3 k-mesh) to 32 s (6×6×6 k-mesh) on 4 vCPUs, summing to 95 s.", "PBE single point, 4 runs (spin-polarised): from 14 s (34 atoms, 54 k-points, light settings) to 81 s (68 atoms, 32 k-points, light settings) on 16 vCPUs (AMD EPYC), summing to 2.8 min.", "PBE relaxation (17 atoms, 5×5×5 k-mesh, spin-polarised, 5 steps): 17 s on 16 vCPUs (AMD EPYC).", "PBE single point with band energies (17 atoms, 6×6×6 k-mesh, bands at 35 k-points, spin-polarised): 17 s on 16 vCPUs (AMD EPYC).", "Together these used 59 vCPU-minutes."]}}